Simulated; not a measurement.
{"formula": "Mg3FePd12", "space_group": "P4/mmm", "property": "relaxed structure and formation energy", "method": {"name": "r²SCAN", "program": "dft", "known_error": "On magnetic metals in our tests, it missed measured formation enthalpies by 0.08 eV per atom and volumes by 2% on average. Its competing phases and elements may have used any of our builds. Put on one zero, their energies agreed within 0.13 meV per atom in nine of ten, but about one magnetic run in fifty ended in another state."}, "notes": ["A learned potential took the relaxation's first steps, and DFT finished it. No distortion of lower symmetry was looked for, except any that an order of spins or orbitals brings, so the crystal may be unstable against one.", "The hull is built from a list of measured and predicted phases of these elements, in the same method. Most of those were relaxed by a learned potential and then loosely by DFT, which in a few left the potential's cell as it was.", "In our tests the cohesive energies of 22 transition metals missed by 0.4 eV per atom on average, and a compound carries its elements' errors in proportion.", "The states at the Fermi level are averaged over about 0.1 eV.", "A label such as Mg1 counts that element's sites, in the structure's order.", "The formation energy is relative to hcp Mg, ferromagnetic bcc Fe and fcc Pd (ferromagnetic in r²SCAN, unlike the real metal; the moments lower that metal by about 10 meV per Pd atom).", "Our list of phases has no other structure of this formula, so none was compared.", "r²SCAN puts the magnetic metals Cr, Fe and Co too low in energy beside many of their compounds, so one that has been made can seem unstable, most of all where that element is among its competing phases. In our tests, the formation energies of CoSb, Co₂P, Zr₂Co, HfCo₂, FeGe, FeSi and Cr₃Si lay about 0.1 to 0.2 eV per atom above measured ones, but those of Pt's alloys with Cr or Fe (CrPt₃, FePt, FePt₃ and Fe₃Pt) lay about as far below.", "r²SCAN can give a metal moments that are too large, or that the real one lacks, and can choose the wrong order."], "caution": "Some of these results are doubtful; see the notes after them.", "structure": {"cell": {"a": 3.912, "c": 15.667}, "sites": [["Mg", "1a", 0, 0, 0], ["Mg", "2g", 0, 0, 0.2525], ["Fe", "1b", 0, 0, 0.5], ["Pd", "1c", 0.5, 0.5, 0], ["Pd", "1d", 0.5, 0.5, 0.5], ["Pd", "2h", 0.5, 0.5, 0.2535], ["Pd", "4i", 0, 0.5, 0.1266], ["Pd", "4i", 0, 0.5, 0.3807]], "relaxed_in": "r²SCAN", "before_relaxation": {"source": "a calculated one from the Alexandria database", "space_group": "P4/mmm", "cell": {"a": 3.956, "c": 15.744}, "sites": [["Mg", "1a", 0, 0, 0], ["Mg", "2g", 0, 0, 0.2524], ["Fe", "1b", 0, 0, 0.5], ["Pd", "1c", 0.5, 0.5, 0], ["Pd", "1d", 0.5, 0.5, 0.5], ["Pd", "2h", 0.5, 0.5, 0.2534], ["Pd", "4i", 0, 0.5, 0.1265], ["Pd", "4i", 0, 0.5, 0.3806]]}}, "values": {"formation_energy_eV_per_atom": -0.382, "energy_above_hull_meV_per_atom": 11, "cohesive_energy_eV_per_atom": 4.07, "band_gap_eV": 0.0, "states_at_fermi_level_per_eV_per_atom": 0.93, "unenhanced_sommerfeld_coefficient_mJ_per_K2_per_mol_of_atoms": 2.19, "density_g_per_cm3": 9.74, "volume_Å3_per_atom": 14.98, "magnetic_order": "ferromagnetic", "kind_of_order_is_decided_in_this_method": false, "net_moment_μB_per_formula_unit": 4.88, "dimensions_of_bonding": 3, "is_polar": false, "nearest_neighbours_Å": {"Fe–Pd": 2.7, "Pd–Pd": 2.7, "Mg–Pd": 2.77}, "neighbours": {"Mg1 and Mg2": "12 Pd at 2.77 to 2.80 Å [cuboctahedron]", "Fe": "12 Pd (8 at 2.70 and 4 at 2.77 Å) [cuboctahedron]", "Pd1, Pd3 and Pd4": "4 Mg at 2.77 to 2.79 Å and 8 Pd at 2.77 to 2.79 Å [cuboctahedron]", "Pd2": "8 Pd at 2.70 Å and 4 Fe at 2.77 Å [cuboctahedron]", "Pd5": "2 Fe at 2.70 Å, 8 Pd (2 at 2.70, 4 at 2.77 and 2 at 2.79 Å) and 2 Mg at 2.80 Å [cuboctahedron]"}, "shortest_distances_of_other_pairs_Å": {"Mg–Fe": 3.88, "Mg–Mg": 3.91, "Fe–Fe": 3.91}, "lowest_mixture_of_other_formulas": [{"formula": "MgPd3", "space_group": "I4/mmm", "share_of_atoms": 0.625, "formation_energy_eV_per_atom": -0.471, "structure_is_from": "the Materials Project"}, {"formula": "Fe2Pd7", "space_group": "Fmmm", "share_of_atoms": 0.281, "formation_energy_eV_per_atom": -0.157, "structure_is_by_analogy": true}, {"formula": "MgPd2", "space_group": "Pnma", "share_of_atoms": 0.094, "formation_energy_eV_per_atom": -0.587, "structure_is_from": "the Materials Project"}], "energy_above_that_mixture_meV_per_atom": 11}, "notes_on_the_results": {"notes": ["The magnetic order is undecided, since the lowest states are too close to rank with confidence."]}, "run_times": {"relaxation_and_ground_state": ["The learned potential PET-OMat, first guess at the structure, which DFT may not use (16 atoms): 8 s on 4 vCPUs (AMD EPYC).", "r²SCAN single point, 4 runs (16 atoms): from 14 s (32 k-points, spin-polarised) to 28 s (196 k-points, spin-polarised, light settings) on 4 vCPUs (AMD EPYC), summing to 85 s.", "r²SCAN single point, 10 runs (spin-polarised): from 14 s (16 atoms, 256 k-points, light settings) to 2.0 min (64 atoms, 64 k-points, light settings) on 16 vCPUs, summing to 8.4 min.", "r²SCAN relaxation (16 atoms, 196 k-points, spin-polarised, 5 steps): 24 s on 16 vCPUs (Intel Xeon).", "r²SCAN single point with band energies (16 atoms, 1,152 k-points, bands at 111 k-points, spin-polarised): 67 s on 16 vCPUs (AMD EPYC).", "Together these used 2.8 vCPU-hours."]}}